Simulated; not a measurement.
{"formula": "HoZnAsO", "space_group": "P4/nmm", "property": "electric field gradients and quadrupole couplings", "method": {"name": "r²SCAN", "program": "our DFT code", "known_error": "In our tests on 74 crystals, 83 quadrupole couplings of various elements lay typically 10% from the measured ones, and within 25% four times in five, though small ones can be far off."}, "notes": ["The gradients are for atoms at rest. Vzz is the tensor's principal value of largest size. A coupling is the size of eQVzz/h, for the isotope's tabulated quadrupole moment Q (Stone, IAEA, INDC(NDS)-0833, 2021).", "Any hyperfine field from the 4f moments of Ho is left out.", "The remaining notes are on the crystal's structure and ground state.", "Ho is calculated as trivalent, with its 4f electrons held in the core, so their moment and levels are left out. Its PAW file is pslibrary's, regenerated with an added f projector that was set by agreement with VASP.", "The gap in r²SCAN is typically 20 to 30% too narrow, by our tests."], "values": {"sites": {"Ho": {"Vzz_1e21_V_per_m2": null}, "Zn": {"Vzz_1e21_V_per_m2": -0.85, "asymmetry": 0.0, "isotope": "67Zn", "quadrupole_coupling_size_MHz": 2.52, "highest_NQR_line_MHz": 0.756}, "As": {"Vzz_1e21_V_per_m2": 2.52, "asymmetry": 0.0, "Vzz_axis": "along c", "isotope": "75As", "quadrupole_coupling_size_MHz": 18.9, "highest_NQR_line_MHz": 9.46}, "O": {"Vzz_1e21_V_per_m2": 0.44, "asymmetry": 0.0, "isotope": "17O", "quadrupole_coupling_size_MHz": 0.271, "highest_NQR_line_MHz": 0.081}}}, "structure": {"origin_choice": 2, "cell": {"a": 3.913, "c": 8.84}, "sites": [["Ho", "2c", 0.25, 0.25, 0.3788], ["Zn", "2a", 0.75, 0.25, 0], ["As", "2c", 0.25, 0.25, 0.8179], ["O", "2b", 0.75, 0.25, 0.5]], "relaxed_in": "r²SCAN", "starting_structure": "a calculated one, made by putting other elements into a structure from the Materials Project or the Crystallography Open Database and relaxing it with the learned potential PET-OMat"}, "ground_state": {"method": "r²SCAN", "program": "our DFT code", "energy_above_hull_meV_per_atom": 0, "magnetic_order_without_4f_moments": "none"}, "notes_on_the_results": {"notes": ["In 10²¹ V/m², Vzz comes out as +18.8 (asymmetry 0.00) at Ho. That isn't given as a value, since the 4f electrons are frozen as a round shell, which leaves out their own gradient.", "By Löwdin's projections, As's p orbital along the axis of Vzz holds 1.48 electrons, and the two across it 1.51 each on average. These counts move charge from anions to cations, so they compare only between sites with like neighbours, and to about 0.03 electron. In our tests an imbalance of under 0.2 electron followed the gradient poorly."]}, "run_times": {"this_property": ["Our DFT code, r²SCAN single point with electric field gradients (8 atoms, 294 k-points): 12 s on 4 vCPUs (Intel Xeon).", "Our DFT code, r²SCAN single point (8 atoms, 294 k-points): 16 s on 4 vCPUs (Intel Xeon).", "Together these used 1.9 vCPU-minutes."]}}